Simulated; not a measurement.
{"formula": "FrZnVP6O18", "space_group": "P1", "property": "magnetic ground state among collinear orders", "method": {"name": "r²SCAN+U (U = 1 eV on V)", "program": "dft", "known_error": "On oxides and halides with a U in our tests, it told rightly whether a magnet has a net moment or is an antiferromagnet in 158 of 184, missed measured ordered moments by 0.3 μB on average, and gave an order to 10 of 11 that really have none."}, "notes": ["The moments are spins alone, and a site's is that within a sphere whose radius is about 0.4 of its atom's shortest bond.", "The values with spin–orbit coupling rest on a further run, with no atom moved and the spins started along c. All the others leave it out.", "Nearly all the compounds of Fr from which the hull is built are copies of like elements' compounds, so a missing competing phase is likelier than usual.", "In our tests on oxides, the gap in r²SCAN with a U missed measured ones by 0.5 eV on average, and was about as often too wide as too narrow."], "caution": "Some of these results are doubtful; see the notes after them.", "structure": {"cell": {"a": 6.342, "b": 8.481, "c": 8.446, "alpha": 104.78, "beta": 102.9, "gamma": 104.53}, "sites": [["Fr", "1a", -0.0274, 0.0133, 0.0097], ["Zn", "1a", 0.4593, 0.8334, 0.2644], ["V", "1a", 0.444, 0.2735, 0.8158], ["P", "1a", 0.3527, 0.6472, 0.854], ["P", "1a", 0.346, 0.8677, 0.6287], ["P", "1a", 0.5502, 0.2395, 0.4453], ["P", "1a", 0.5421, 0.4611, 0.2213], ["P", "1a", 0.9462, 0.3418, 0.7518], ["P", "1a", 0.9514, 0.7648, 0.3185], ["O", "1a", 0.0853, 0.5417, 0.8075], ["O", "1a", 0.0836, 0.8018, 0.5171], ["O", "1a", 0.1137, 0.7792, 0.217], ["O", "1a", 0.1069, 0.2405, 0.7665], ["O", "1a", 0.3594, 0.7055, 0.6897], ["O", "1a", 0.3773, 0.0192, 0.7814], ["O", "1a", 0.418, 0.8023, 0.006], ["O", "1a", 0.3958, 0.5715, 0.2143], ["O", "1a", 0.4077, 0.23, 0.5644], ["O", "1a", 0.4887, 0.5258, 0.8533], ["O", "1a", 0.4975, 0.0887, 0.2916], ["O", "1a", 0.5066, 0.8895, 0.5271], ["O", "1a", 0.4813, 0.3046, 0.0656], ["O", "1a", 0.5387, 0.4022, 0.3866], ["O", "1a", 0.7803, 0.3189, 0.8515], ["O", "1a", 0.7995, 0.8718, 0.3101], ["O", "1a", 0.8066, 0.5642, 0.266], ["O", "1a", 0.8165, 0.299, 0.5544]], "relaxed_in": "r²SCAN+U (U = 1 eV on V)", "starting_structure": "a guess, made by putting other elements into another crystal's structure, with its cell estimated from like compounds, by learned potentials and a fit to DFT's volumes"}, "values": {"magnetic_order": "ferromagnetic", "kind_of_order_is_decided_in_this_method": false, "net_moment_μB_per_formula_unit": 2.0, "magnetisation_T": 0.058, "site_moments_μB": {"V": 1.57}, "with_spin_orbit": {"sizes_of_spin_moments_μB": {"V": 1.57}, "net_spin_moment_μB_per_formula_unit": 2.0}, "without_it_on_the_same_k_points": {"sizes_of_spin_moments_μB": {"V": 1.57}, "net_spin_moment_μB_per_formula_unit": 2.0}, "list_of_orders": [{"order": "spins opposed in none of the V–V pairs at 6.34 Å, all at 8.45 Å and all at 8.48 Å", "energy_meV_per_magnetic_atom": -0.2}, {"order": "spins opposed in none of the V–V pairs at 6.34 Å, none at 8.45 Å and all at 8.48 Å", "energy_meV_per_magnetic_atom": -0.1}, {"order": "spins opposed in none of the V–V pairs at 6.34 Å, all at 8.45 Å and none at 8.48 Å", "energy_meV_per_magnetic_atom": 0.0}, {"order": "parallel spins", "energy_meV_per_magnetic_atom": 0}, {"order": "spins opposed in all of the V–V pairs at 6.34 Å, none at 8.45 Å and all at 8.48 Å", "energy_meV_per_magnetic_atom": 0.5}]}, "ground_state": {"method": "r²SCAN+U", "program": "dft", "energy_above_hull_meV_per_atom": 0}, "notes_on_the_results": {"notes": ["By their coarse meshes of k-points, the list's energies can be several meV off.", "The lowest orders that were compared lie within 1 meV per magnetic atom of each other, so in this method the crystal would order only below about 10 K, if at all, unless other pairs of spins couple more strongly.", "The magnetic order is undecided, since the lowest states are too close to rank with confidence. One of them has opposed spins and no net moment, and the values are for another.", "This is the lowest state found from nine collinear starts. The list's distances and energies, per V, are from rougher runs with fewer k-points, on the structure relaxed from parallel spins. With the full k-points, and relaxed only where that promised a gain, the best other state lies within 0.1 meV per V of it. In the rougher runs, an opposed order at +0.6 meV per V has a gap in r²SCAN+U that is 0.08 eV wider than parallel spins'. The list leaves out further states, from +0.6 up.", "The electrons with a U may settle in several states, and this is the lowest that a search found in this cell."]}}